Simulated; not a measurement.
{"formula": "BaW6O18", "space_group": "P6mm", "property": "plasma frequency and Fermi velocity", "method": {"name": "r²SCAN+U (U = 3 eV on W)", "program": "The DFT code and BoltzTraP2 26.3.1", "known_error": "In our tests on 28 metals, its plasma frequencies missed the measured ones by 13% in the median and were mostly too high, most of all in the magnets Fe and FeSn, at 1.7 and 2.6 times the measured."}, "notes": ["BoltzTraP2 interpolated the bands from 60 irreducible k-points. The sums over the Fermi surface are at 300 K, without spin–orbit coupling. The plasma frequency is Drude's, unscreened. All electrons are taken to have one mean free path λ, which isn't calculated. Correlations that make electrons heavier are left out.", "These figures depend on the U, and this method can leave a real Mott insulator metallic.", "These are the figures of the magnetic order that is given, and can change much with that order.", "The remaining notes are on the crystal's structure and ground state.", "r²SCAN+U can choose the wrong magnetic order, or give one to a crystal that really has none."], "caution": "The crystal's structure or ground state is in some doubt; see the notes after the results.", "structure": {"cell": {"a": 7.391, "c": 7.604}, "sites": [["Ba", "1a", 0, 0, 0.0181], ["W", "3c", 0.5, 0, 0.1784], ["W", "3c", 0.5, 0, 0.6771], ["O", "3c", 0.5, 0, 0.4253], ["O", "3c", 0.5, 0, 0.9281], ["O", "6e", 0.2086, 0.7914, 0.1731], ["O", "6e", 0.2121, 0.7879, 0.6793]], "relaxed_in": "r²SCAN+U (U = 3 eV on W)", "starting_structure": "a calculated one from the Materials Project"}, "values": {"plasma_frequency_eV": 3.49, "rms_fermi_velocity_1e5_m_per_s": 7.89, "resistivity_times_mean_free_path_1e-16_ohm_m2": 32.2, "lowest_plasma_frequency_eV": 2.72, "highest_plasma_frequency_eV": 4.66, "resistivity_times_mean_free_path_along_best_axis_1e-16_ohm_m2": 18.4, "resistivity_times_mean_free_path_along_worst_axis_1e-16_ohm_m2": 51.5, "spin_polarisation_of_current_percent": 18}, "ground_state": {"method": "r²SCAN+U", "program": "dft", "energy_above_hull_meV_per_atom": 18, "magnetic_order": "ferromagnetic", "kind_of_order_is_decided_in_this_method": false}, "notes_on_the_results": {"notes": ["The plasma frequency is 2.72 eV in the ab plane and 4.66 along c, with a root mean square of 3.49.", "The resistivity times λ is 51.5 × 10⁻¹⁶ Ω m² in the ab plane and 18.4 along c, with a harmonic mean of 32.2.", "The mean plasma frequency is 2.68 eV for the majority spin and 2.23 eV for the minority spin, which add in squares. In these sums the two spins have 0.06 and 0.05 states per eV and atom, with root-mean-square velocities of 8.39 and 7.30 × 10⁵ m/s. With one relaxation time, the current's spin polarisation is 18%, in favour of the majority spin.", "The remaining notes are on the crystal's structure and ground state.", "Another structure of this formula, one from the Materials Project in space group C2/m, lies 17 meV per atom below the crystal.", "The magnetic order is undecided, since the lowest states are too close to rank with confidence.", "The ground state's Fermi level lies about 1.2 eV above a gap of about 1.1 eV, with 2 electrons between them for every 25 atoms.", "The crystal comes out as a metal with its U, which suits insulators: a U favours moments, and an order of charges or orbitals that would open a gap can be missed."]}, "run_times": {"this_property": ["r²SCAN+U single point with band energies, 3 runs (25 atoms, 7×7×7 k-mesh, spin-polarised): from 71 s (bands at 32 k-points) to 5.3 min (bands at 320 k-points) on 16 vCPUs (Intel Xeon), summing to 7.8 min.", "BoltzTraP2, band interpolation and Boltzmann transport, 2 runs (25 atoms, 10 bands): 9 s (60 irreducible k-points) and 10 s (32 irreducible k-points) on 4 vCPUs (AMD EPYC).", "Together these used 2.1 vCPU-hours."]}}